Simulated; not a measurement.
{"formula": "Ag5AuSn", "space_group": "C2/c", "property": "Bader charges", "method": {"name": "r²SCAN, with Bader's analysis of the density", "program": "our DFT code", "known_error": "In our tests on over 100 crystals, our DFT code's and VASP's mean charges of an element differed by 0.01 e in the median, and by about 0.3 e at most, in perchlorates, where our DFT code's match a calculation with all the electrons."}, "notes": ["A Bader charge is not an oxidation state: in a salt it's usually smaller, and in an alloy it also counts how the atoms share the space.", "Our own script averages the atoms' charges, and gives any maximum of the density on a bond between two like atoms of a non-metal or metalloid to those atoms.", "Electrons between the atoms, as in an electride, count as an atom's unless the density has a maximum there.", "The values leave out spin–orbit coupling."], "structure": {"cell": {"a": 6.675, "b": 7.847, "c": 10.509, "beta": 107.48}, "sites": [["Ag", "4e", 0, 0.6472, 0.25], ["Ag", "8f", 0.1006, 0.0359, 0.644], ["Ag", "8f", 0.1773, 0.3988, 0.5453], ["Au", "4c", 0.25, 0.25, 0], ["Sn", "4e", 0, 0.285, 0.25]], "relaxed_in": "r²SCAN", "starting_structure": "a calculated one from the Alexandria database"}, "values": {"mean_charges_e": {"Ag": 0.01, "Au": -0.41, "Sn": 0.36}, "mean_basin_volumes_Å3": {"Ag": 17.7, "Au": 21.5, "Sn": 21.4}}, "ground_state": {"method": "r²SCAN", "program": "our DFT code", "energy_above_hull_meV_per_atom": 87, "magnetic_order": "none"}, "run_times": {"this_property": ["Our DFT code, r²SCAN single point with Bader charges (14 atoms, 384 k-points): 47 s on 16 vCPUs (Intel Xeon)."]}}